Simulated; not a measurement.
{"formula": "Ba4HfTi3O12", "space_group": "I4mm", "property": "core-level binding energy in X-ray photoemission", "of": {"line": "Hf 4f7/2"}, "method": {"name": "HSE06 without the valence electrons' spin–orbit coupling, with a core electron taken out of one atom in a supercell of 80 atoms, and the valence electrons relaxed (ΔSCF)", "program": "dft", "known_error": "In our tests without moments, this calculation in HSE06 put 15 measured lines of elements past Ti too low by 0.4 to 2.8 eV, so only differences between one element's crystals should be set against measurements."}, "notes": ["The hole leaves the supercell charged. The DFT code adds 0.39 eV for its periodic images, with the electrons' permittivity of 5.0 to 5.4 that it gives in r²SCAN.", "Counted from the valence band's top, an energy tells as much of that top as of the atom's charge, and a spectrum that is counted from the Fermi level would lie higher.", "The energies are the calculation's own, with no measured line to set their scale. In the supercell, the DFT code's search for a lower state of the electrons was off. Satellites, vibrations and surfaces are left out.", "The remaining notes are on the crystal's structure and ground state.", "The gap in r²SCAN is typically 20 to 30% too narrow, by our tests."], "values": {"binding_energy_from_the_valence_band_top_eV": 13.46, "counted_from": "the valence band's top"}, "structure": {"cell": {"a": 8.061, "c": 8.185}, "sites": [["Ba", "8c", 0.2493, 0.2493, 0], ["Hf", "2a", 0, 0, 0.2527], ["Ti", "2a", 0, 0, 0.7507], ["Ti", "4b", 0, 0.5, 0.2377], ["O", "2a", 0, 0, 0.0001], ["O", "2a", 0, 0, 0.5129], ["O", "4b", 0, 0.5, 0.0154], ["O", "8d", 0.2496, 0, 0.7557], ["O", "8d", 0.2574, 0, 0.2584]], "relaxed_in": "r²SCAN", "starting_structure": "an ordered model of a disordered alloy, made by putting other elements into a structure from the Materials Project or the Crystallography Open Database and relaxing it with the learned potential PET-OMat"}, "ground_state": {"method": "r²SCAN", "program": "dft", "energy_above_hull_meV_per_atom": 8, "magnetic_order": "none"}, "notes_on_the_results": {"notes": ["The same calculation in plain r²SCAN gives 14.68 eV. Part of that difference is the core's own, and alike in all of the element's crystals."]}, "run_times": {"this_property": ["HSE06 single point (20 atoms, 16 k-points): 22 s on 16 vCPUs (AMD EPYC).", "r²SCAN DFPT permittivity and Born charges with their ground state (20 atoms, 4×4×4 k-mesh, further k-points of its own for the field's response): 19 s on 16 vCPUs (AMD EPYC).", "pydefect, image-charge correction: 2 s on 4 vCPUs (AMD EPYC).", "HSE06 ΔSCF core-level binding energy from a ground state and a spin-polarised core-hole run (80 atoms, 4 k-points): 15 min on 32 vCPUs (AMD EPYC).", "r²SCAN single point (20 atoms, 16 k-points): 11 s on 4 vCPUs (AMD EPYC).", "r²SCAN ΔSCF core-level binding energy from a ground state and a spin-polarised core-hole run (80 atoms, 4 k-points): 68 s on 16 vCPUs (AMD EPYC).", "Together these used 8.8 vCPU-hours."]}}